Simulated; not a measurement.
{"series": "recombinative desorption, as the site's atoms change (reaction: H* + H* → H₂(g); crystal: Si₀.₅Ge₀.₅; face: (001)-2×1; cover of the other sites: none; site: neighbouring atoms of two dimers in one row; strain: that of growth on Si)", "what_changes": "the site's atoms", "about": "These values are gathered from the members' own records, and the series may have further members that aren't given here. A pair of members is compared in the methods that have both. The methods disagree on it if two put it in opposite orders, each by more than any stated margin, and it's otherwise too close to tell if one is within that margin. Signs are counted likewise. A percentage is null where the mean size is within the margin. Agreement between methods doesn't show that they're right.", "quantities": [{"quantity": "the barrier from the lowest earlier minimum on the surface to the saddle, in eV", "methods_and_checks": ["Plane-wave PAW DFT on slabs in the DFT code, with no zero-point terms. A learned potential proposed the structures, r²SCAN+rVV10 converged them, and any other method is a single point on those. This sort of step missed our check against measurements. Against 6 measured barriers to the desorption of H₂ from Si, Ge and diamond, and of HCl and HBr from Ge, with zero-point terms added and the lowest of our mechanisms for each, r²SCAN+rVV10 was off by 0.33 eV on average (15% of their mean size), and too high in 4. On the same structures the error was 0.34 eV (15%) in HSE06-D3(BJ), 0.43 eV (19%) in rev-vdW-DF2, 0.49 eV (21%) in RPBE. Of 8 differences over 0.3 eV between those cases, r²SCAN+rVV10 had the right sign in 8, and was off by 0.63 eV (39%) on average. Most of the references rest on desorption peaks with an assumed prefactor, and are uncertain by about 15%. The largest misses, on diamond, are each for one mechanism. RPBE has no dispersion term, so can put a state that dispersion binds, as it does a large adsorbed molecule, far too high. The methods' agreement is therefore also counted without it."], "members": [{"member": "at neighbouring atoms of two dimers in one row (Ge–H and Ge–H)", "note": "Its own record lists a doubt.", "r²SCAN+rVV10": 1.42, "HSE06-D3(BJ)": 1.49, "rev-vdW-DF2": 1.19, "RPBE": 1.21}, {"member": "at neighbouring atoms of two dimers in one row (Si–H and Ge–H)", "note": "Its own record lists a doubt. The program warned of one of its states in HSE06-D3(BJ).", "r²SCAN+rVV10": 2.36, "HSE06-D3(BJ)": 2.51, "rev-vdW-DF2": 1.79, "RPBE": 1.78}, {"member": "at neighbouring atoms of two dimers in one row (Si–H and Si–H)", "note": "Its own record lists a doubt. The program warned of one of its states in HSE06-D3(BJ).", "r²SCAN+rVV10": 2.67, "HSE06-D3(BJ)": 2.77, "rev-vdW-DF2": 2.16, "RPBE": 2.16}], "agreement": {"margin": 0.03, "all methods but RPBE": {"on_each_member's_sign": {"agree": 3, "disagree": 0}, "on_each_pair's_order": {"agree": 3, "disagree": 0}}, "all methods": {"on_each_member's_sign": {"agree": 3, "disagree": 0}, "on_each_pair's_order": {"agree": 3, "disagree": 0}}, "HSE06-D3(BJ) against r²SCAN+rVV10": {"on_each_member's_sign": {"agree": 3, "disagree": 0}, "on_each_pair's_order": {"agree": 3, "disagree": 0}, "mean_difference": 0.107, "mean_absolute_difference_as_percent_of_the_mean_size": 5.0, "mean_absolute_difference_in_changes_between_members_as_percent_of_their_mean_size": 6.4}, "rev-vdW-DF2 against r²SCAN+rVV10": {"on_each_member's_sign": {"agree": 3, "disagree": 0}, "on_each_pair's_order": {"agree": 3, "disagree": 0}, "mean_difference": -0.437, "mean_absolute_difference_as_percent_of_the_mean_size": 20.3, "mean_absolute_difference_in_changes_between_members_as_percent_of_their_mean_size": 27.2}, "RPBE against r²SCAN+rVV10": {"on_each_member's_sign": {"agree": 3, "disagree": 0}, "on_each_pair's_order": {"agree": 3, "disagree": 0}, "mean_difference": -0.433, "mean_absolute_difference_as_percent_of_the_mean_size": 20.2, "mean_absolute_difference_in_changes_between_members_as_percent_of_their_mean_size": 29.6}}}, {"quantity": "the largest rise on the whole way from the reactants to the products, any desorption included, in eV", "methods_and_checks": ["Plane-wave PAW DFT on slabs in the DFT code, with no zero-point terms. A learned potential proposed the structures, r²SCAN+rVV10 converged them, and any other method is a single point on those. This sort of step missed our check against measurements. Against 6 measured barriers to the desorption of H₂ from Si, Ge and diamond, and of HCl and HBr from Ge, with zero-point terms added and the lowest of our mechanisms for each, r²SCAN+rVV10 was off by 0.33 eV on average (15% of their mean size), and too high in 4. On the same structures the error was 0.34 eV (15%) in HSE06-D3(BJ), 0.43 eV (19%) in rev-vdW-DF2, 0.49 eV (21%) in RPBE. Of 8 differences over 0.3 eV between those cases, r²SCAN+rVV10 had the right sign in 8, and was off by 0.63 eV (39%) on average. Most of the references rest on desorption peaks with an assumed prefactor, and are uncertain by about 15%. The largest misses, on diamond, are each for one mechanism. RPBE has no dispersion term, so can put a state that dispersion binds, as it does a large adsorbed molecule, far too high. The methods' agreement is therefore also counted without it."], "members": [{"member": "at neighbouring atoms of two dimers in one row (Ge–H and Ge–H)", "note": "Its own record lists a doubt.", "r²SCAN+rVV10": 1.42, "HSE06-D3(BJ)": 1.49, "rev-vdW-DF2": 1.19, "RPBE": 1.21}, {"member": "at neighbouring atoms of two dimers in one row (Si–H and Ge–H)", "note": "Its own record lists a doubt. The program warned of one of its states in HSE06-D3(BJ).", "r²SCAN+rVV10": 2.36, "HSE06-D3(BJ)": 2.51, "rev-vdW-DF2": 1.79, "RPBE": 1.78}, {"member": "at neighbouring atoms of two dimers in one row (Si–H and Si–H)", "note": "Its own record lists a doubt. The program warned of one of its states in HSE06-D3(BJ).", "r²SCAN+rVV10": 2.67, "HSE06-D3(BJ)": 2.77, "rev-vdW-DF2": 2.16, "RPBE": 2.16}], "agreement": {"margin": 0.03, "all methods but RPBE": {"on_each_member's_sign": {"agree": 3, "disagree": 0}, "on_each_pair's_order": {"agree": 3, "disagree": 0}}, "all methods": {"on_each_member's_sign": {"agree": 3, "disagree": 0}, "on_each_pair's_order": {"agree": 3, "disagree": 0}}, "HSE06-D3(BJ) against r²SCAN+rVV10": {"on_each_member's_sign": {"agree": 3, "disagree": 0}, "on_each_pair's_order": {"agree": 3, "disagree": 0}, "mean_difference": 0.107, "mean_absolute_difference_as_percent_of_the_mean_size": 5.0, "mean_absolute_difference_in_changes_between_members_as_percent_of_their_mean_size": 6.4}, "rev-vdW-DF2 against r²SCAN+rVV10": {"on_each_member's_sign": {"agree": 3, "disagree": 0}, "on_each_pair's_order": {"agree": 3, "disagree": 0}, "mean_difference": -0.437, "mean_absolute_difference_as_percent_of_the_mean_size": 20.3, "mean_absolute_difference_in_changes_between_members_as_percent_of_their_mean_size": 27.2}, "RPBE against r²SCAN+rVV10": {"on_each_member's_sign": {"agree": 3, "disagree": 0}, "on_each_pair's_order": {"agree": 3, "disagree": 0}, "mean_difference": -0.433, "mean_absolute_difference_as_percent_of_the_mean_size": 20.2, "mean_absolute_difference_in_changes_between_members_as_percent_of_their_mean_size": 29.6}}}, {"quantity": "the reaction energy, in eV", "methods_and_checks": ["Plane-wave PAW DFT on slabs in the DFT code, with no zero-point terms. A learned potential proposed the structures, r²SCAN+rVV10 converged them, and any other method is a single point on those. This sort of step missed our check against measurements. Against 6 measured barriers to the desorption of H₂ from Si, Ge and diamond, and of HCl and HBr from Ge, with zero-point terms added and the lowest of our mechanisms for each, r²SCAN+rVV10 was off by 0.33 eV on average (15% of their mean size), and too high in 4. On the same structures the error was 0.34 eV (15%) in HSE06-D3(BJ), 0.43 eV (19%) in rev-vdW-DF2, 0.49 eV (21%) in RPBE. Of 8 differences over 0.3 eV between those cases, r²SCAN+rVV10 had the right sign in 8, and was off by 0.63 eV (39%) on average. Most of the references rest on desorption peaks with an assumed prefactor, and are uncertain by about 15%. The largest misses, on diamond, are each for one mechanism. RPBE has no dispersion term, so can put a state that dispersion binds, as it does a large adsorbed molecule, far too high. The methods' agreement is therefore also counted without it."], "members": [{"member": "at neighbouring atoms of two dimers in one row (Ge–H and Ge–H)", "note": "Its own record lists a doubt.", "r²SCAN+rVV10": 1.0, "HSE06-D3(BJ)": 0.95, "rev-vdW-DF2": 0.64, "RPBE": 0.47}, {"member": "at neighbouring atoms of two dimers in one row (Si–H and Ge–H)", "note": "Its own record lists a doubt.", "r²SCAN+rVV10": 1.34, "HSE06-D3(BJ)": 1.28, "rev-vdW-DF2": 1.01, "RPBE": 0.82}, {"member": "at neighbouring atoms of two dimers in one row (Si–H and Si–H)", "note": "Its own record lists a doubt.", "r²SCAN+rVV10": 1.77, "HSE06-D3(BJ)": 1.7, "rev-vdW-DF2": 1.49, "RPBE": 1.31}], "agreement": {"margin": 0.03, "all methods but RPBE": {"on_each_member's_sign": {"agree": 3, "disagree": 0}, "on_each_pair's_order": {"agree": 3, "disagree": 0}}, "all methods": {"on_each_member's_sign": {"agree": 3, "disagree": 0}, "on_each_pair's_order": {"agree": 3, "disagree": 0}}, "HSE06-D3(BJ) against r²SCAN+rVV10": {"on_each_member's_sign": {"agree": 3, "disagree": 0}, "on_each_pair's_order": {"agree": 3, "disagree": 0}, "mean_difference": -0.06, "mean_absolute_difference_as_percent_of_the_mean_size": 4.4, "mean_absolute_difference_in_changes_between_members_as_percent_of_their_mean_size": 2.6}, "rev-vdW-DF2 against r²SCAN+rVV10": {"on_each_member's_sign": {"agree": 3, "disagree": 0}, "on_each_pair's_order": {"agree": 3, "disagree": 0}, "mean_difference": -0.323, "mean_absolute_difference_as_percent_of_the_mean_size": 23.6, "mean_absolute_difference_in_changes_between_members_as_percent_of_their_mean_size": 10.4}, "RPBE against r²SCAN+rVV10": {"on_each_member's_sign": {"agree": 3, "disagree": 0}, "on_each_pair's_order": {"agree": 3, "disagree": 0}, "mean_difference": -0.503, "mean_absolute_difference_as_percent_of_the_mean_size": 36.7, "mean_absolute_difference_in_changes_between_members_as_percent_of_their_mean_size": 9.1}}}]}